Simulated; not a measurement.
{"subject": "InSb with Pb on 3.12% of the In sites (4.5×10²⁰ cm⁻³)", "series": ["Dopants on 3.12% of the In sites of InSb (4.5×10²⁰ cm⁻³)", "Pb on In in InSb"], "host": {"name": "InSb", "space_group": "F-43m", "conventional_vectors_ang": {"a": [6.521, 0.0, 0.0], "b": [0.0, 6.521, 0.0], "c": [0.0, 0.0, 6.521]}, "about": "Its lattice was relaxed beforehand in our DFT code, with r²SCAN+rVV10.", "conduction_edge_at": "Γ", "valence_edge_at": "Γ"}, "cell": {"about": "One neutral dopant in a periodic cell with the undoped lattice, so the dopants form an ordered array, all of them substitutional, with no pairs, clusters or compensating defects. It doesn't show whether so much can be dissolved, or how much of it would be active in a real sample. In particular, one neutral dopant can't form a negative DX centre by taking another's electron.", "formula": "In31Sb32Pb", "nearest_dopants_apart_ang": 13.0, "vectors_ang": [[13.041, 0.0, 0.0], [0.0, 13.041, 0.0], [0.0, 0.0, 13.041]]}, "structure": {"method": "r²SCAN in VASP 6.6.1 (our patched build), on a k-mesh of 3×3×3, through Γ, with our own optimiser. PBEsol first relaxed 6 starts with no symmetry in a cell of 64 atoms: the dopant on its site, with its neighbours moved out or in, with a bond broken in either of two ways, and shaken. r²SCAN then relaxed the lowest few there, each with the symmetry that it nearly had, and the best once more with no symmetry and a bond stretched. A form with less symmetry is taken only if it's lower by about 0.03 eV. In r²SCAN, a dopant whose valence differs from the replaced atom's began with a moment, and unless one is given lost it, or was lower without it. A hybrid's own relaxation, which wasn't run, might trap a carrier that this leaves free.", "site": "In site, beside 4 Sb", "point_group": "-43m", "keeps_the_site's_symmetry": true, "dopant's_move_ang": 0.0, "bonds_ang": ["Sb 2.951", "Sb 2.951", "Sb 2.951", "Sb 2.951"], "the_replaced_atom's_bonds_ang": ["Sb 2.824", "Sb 2.824", "Sb 2.824", "Sb 2.824"], "atoms_near_the_dopant_ang": ["Pb 0.000 0.000 0.000", "Sb -1.704 1.704 -1.704", "Sb -1.704 -1.704 1.704", "Sb 1.704 1.704 1.704", "Sb 1.704 -1.704 -1.704"]}, "lattice_strain": {"method": "r²SCAN in VASP 6.6.1 (our patched build): the doped cell's stress, less the undoped cell's and corrected for the plane waves' cutoff and the forces left on its atoms, over the host's stiffness. This is the strain that would free the cell, to first order, averaged over the dopant's orientations. It includes the free carriers' own effect. The bands below are at the undoped lattice, and the gap's further change is the undoped host's under this strain, in r²SCAN.", "known_error": "Against measured lattices, for 17 dopants in Si, Ge, diamond, GaAs, GaSb and two oxides, the median error in the strain over the dopants' density was 0.25 Å³, or 9%, with every sign right, which passed our check. In those oxides, Nb's in SrTiO₃ was 1% too large, and Sn's in In₂O₃ 37% too small. It has no layered host.", "mean_linear_strain_percent": 0.225, "linear_strain_over_the_dopants'_density_ang3": 4.98, "gap's_further_change_eV": -0.041}, "bands": {"method": "Each method is a self-consistent run in VASP 6.6.1 (our patched build) on the structure above, with a Gaussian smearing of 0.08 eV and no spin–orbit coupling. Our own script unfolds its orbitals by projecting them on the host's Bloch states. A doped cell's band edge is where most of the weight of the host's edge state has gone, so the dopant's own states may lie in the gap beyond it. Where the dopant splits degenerate states, an edge or valley is the mean of those that fold onto one k-point of the cell. Changes are from the same cell with no dopant, and an edge's own shift is against the mean potential at the cores of the host's atoms beyond the dopant's neighbours. A share on an atom is that of the weight within all the atoms' spheres. Carriers count as free where over half of their orbital (or 35%, if that gives a whole number of them) lies on the host's few states nearest the edge, or nearly all on its nearest dozen, and the edge itself holds some. Two filled orbitals that share one such state evenly count as one. The plane waves reach 330 eV, with the PAW files In_d_GW, Pb_d_GW and Sb_GW.", "known_error": "Which of a dopant's carriers are bound, and its own levels, weren't checked against measurements, and one dopant in a cell can't be a mixture of charge states. Mo on 6.25% of In₂O₃'s In sites has no free electrons here in HSE06, though measured Mo-doped films have 2 to 5×10²⁰ cm⁻³. In our tests on F in ZnO and Al in Si, a cutoff of 620 eV with finer grids moved the meta-GGAs' change of gap, Fermi level and mass by at most 1%. For Al in 54 atoms of Si, a finer k-mesh moved HSE06's by 3%, 1% and under 1%. The array's shape matters. For 147 dopants in two shapes of cell, scaled to one concentration, r²SCAN's change of gap differed by a median of 0.012 eV (28% of it), and for one in ten by over 0.04 eV, or more than its own size. ", "r²SCAN, a meta-GGA": {"k_mesh": "6×6×6, shifted off Γ", "spin": "It was started with a moment, and lost it.", "outcome": "The dopant mixes so strongly with the host's conduction band that its electrons are neither clearly free nor clearly bound, so they are given no number, Fermi level or mass.", "conduction_edge": {"note": "It isn't well defined, since the dopant spreads its weight over levels that lie well apart.", "split_between": [{"shift_eV": -0.195, "weight_percent": 75}, {"shift_eV": 0.292, "weight_percent": 23}]}, "valence_edge": {"shift_eV": -0.015, "weight_kept_percent": 100, "on_the_dopant_percent": 0.6}, "notes": ["It may also have a state with a moment, as another method does. Their energies weren't compared."]}, "TASK, a meta-GGA made for band gaps": {"k_mesh": "6×6×6, shifted off Γ", "spin": "It was started with a moment, and the array's moments are all parallel. An edge's level is the two spins' mean.", "outcome": "The dopant mixes so strongly with the host's conduction band that its electrons are neither clearly free nor clearly bound, so they are given no number, Fermi level or mass.", "moment_bohr_magnetons": {"cell": 0.66, "in_the_dopant's_sphere": 0.07, "in_its_neighbours'": 0.36}, "conduction_edge": {"note": "It isn't well defined, since the dopant spreads its weight over levels that lie well apart.", "split_in_the_majority_spin_between": [{"shift_eV": -0.319, "weight_percent": 60}, {"shift_eV": 0.255, "weight_percent": 37}]}, "valence_edge": {"shift_eV": -0.01, "weight_kept_percent": 100, "on_the_dopant_percent": 0.6, "minority_spin_over_majority_eV": 0.014}}, "LAK, a meta-GGA made for gaps and bonding": {"k_mesh": "6×6×6, shifted off Γ", "spin": "It was started with a moment, and the array's moments are all parallel. An edge's level is the two spins' mean.", "outcome": "The dopant mixes so strongly with the host's conduction band that its electrons are neither clearly free nor clearly bound, so they are given no number, Fermi level or mass.", "moment_bohr_magnetons": {"cell": 0.87, "in_the_dopant's_sphere": 0.07, "in_its_neighbours'": 0.46}, "conduction_edge": {"note": "It isn't well defined, since the dopant spreads its weight over levels that lie well apart.", "split_in_the_majority_spin_between": [{"shift_eV": -0.338, "weight_percent": 52}, {"shift_eV": 0.18, "weight_percent": 45}]}, "valence_edge": {"shift_eV": -0.01, "weight_kept_percent": 99, "on_the_dopant_percent": 0.7, "minority_spin_over_majority_eV": 0.015}, "gap_between_the_cell's_filled_and_empty_bands_at_the_k_points_run_eV": -0.488, "notes": ["The cell's own gap is negative, as its filled and empty bands overlap."]}, "no_result": {"HSE06": "It wasn't run in this cell."}}, "run_times": ["PBEsol relaxation of a doped cell in VASP, 6 runs (64 atoms): 230 to 513 s each on 8 vCPUs (AMD EPYC, Intel Xeon).", "r²SCAN relaxation of a doped cell in VASP, 3 runs (64 atoms): 580 to 6,915 s each on 32 vCPUs (AMD EPYC, Intel Xeon).", "r²SCAN bands of the doped cell in VASP, 2 runs (64 atoms): 1,164 to 2,040 s each on 32 vCPUs (Intel Xeon).", "r²SCAN stress of the doped cell in VASP (64 atoms): 3,380 s on 32 vCPUs (Intel Xeon).", "r²SCAN stress of the undoped cell in VASP (64 atoms): 1,483 s on 32 vCPUs (AMD EPYC).", "r²SCAN bands of the undoped cell in VASP (64 atoms): 1,337 s on 32 vCPUs (AMD EPYC).", "r²SCAN bands of the undoped cell with carriers in a uniform background in VASP (64 atoms): 1,053 s on 32 vCPUs (Intel Xeon).", "TASK bands of the doped cell in VASP (64 atoms): 2,461 s on 32 vCPUs (AMD EPYC).", "TASK bands of the undoped cell in VASP (64 atoms): 1,323 s on 32 vCPUs (AMD EPYC).", "LAK bands of the doped cell in VASP (64 atoms): 2,974 s on 32 vCPUs (AMD EPYC).", "LAK bands of the undoped cell in VASP (64 atoms): 2,002 s on 32 vCPUs (AMD EPYC)."]}